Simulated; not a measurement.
{"formula": "Li2CaSiO4", "space_group": "I-42m", "property": "lattice thermal conductivity", "of": {"temperature_K": 300}, "method": {"name": "the phonons' Boltzmann equation with three-phonon, four-phonon and isotope scattering, and wave-like tunnelling between branches, on forces from r²SCAN", "program": "The DFT code, phono3py 4.13 and FourPhonon 1.3, with our own scripts for the force constants", "known_error": "In our test of r²SCAN near 300 K on 44 crystals that are bonded in three dimensions, it lay typically 13% above single crystals' measured values and 50% above polycrystals', and one in ten was off by a factor of 2."}, "notes": ["The conductivity is a mean over directions, for the perfect lattice as it is at 0 K, whether or not that survives to this temperature.", "The force constants were fitted to the forces in 140 randomly displaced supercells, with Born charges found by perturbation theory with r²SCAN.", "The strongest bonds set the cubic forces' share, which says little of a loosely held atom.", "The carriers' medians are weighted by the heat that each mode carries, and that of the free path needn't be the product of the other two. These medians follow whichever modes still carry the heat, so more scattering can raise them.", "Branches are counted from the lowest at each wavevector.", "The phonons' mesh has 1,134 wavevectors, and a listed mode's share of the heat is that of all its equivalent wavevectors together. The modes nearest Γ also stand for the longer waves that the mesh misses, so their shares, and those of the lowest frequencies, depend on the mesh.", "Tunnelling between branches is in the conductivity, and is left out of the shares of the heat and of the medians.", "Wavevectors q are in the reciprocal axes of the conventional cell.", "The remaining notes are on the crystal's structure and ground state.", "The gap in r²SCAN is typically 20 to 30% too narrow, by our tests."], "structure": {"cell": {"a": 5.029, "c": 6.459}, "sites": [["Li", "4d", 0, 0.5, 0.25], ["Ca", "2a", 0, 0, 0], ["Si", "2b", 0, 0, 0.5], ["O", "8i", 0.1905, 0.1905, 0.3571]], "relaxed_in": "r²SCAN", "starting_structure": "a measured one from the Crystallography Open Database"}, "values": {"conductivity_W_per_m_K": 7.9, "conductivity_by_axis_W_per_m_K": {"a": 8.9, "b": 8.9, "c": 5.9}, "isotopically_pure_conductivity_W_per_m_K": 8.1, "conductivity_in_100_nm_grains_W_per_m_K": 6.1, "conductivity_by_axis_within_one_100_nm_grain_W_per_m_K": {"a": 6.9, "b": 6.9, "c": 4.5}, "frequency_below_which_heat_is_carried_in_100_nm_grains_cm-1": {"50%": 134, "90%": 381}, "percent_of_heat_by_the_lowest_three_branches_in_100_nm_grains": 67, "lattice_thermal_diffusivity_mm2_per_s": 2.8, "isochoric_heat_capacity_MJ_per_m3_K": 2.79, "heat_carriers": {"median_free_path_nm": 21, "median_speed_km_per_s": 4.4, "median_lifetime_ps": 4.0, "percent_of_heat_capacity_that_carries_half_the_heat": 1.4}, "frequency_below_which_heat_is_carried_cm-1": {"50%": 115, "90%": 293}, "percent_of_heat_by_frequency_cm-1": {"0 to 50": 10, "50 to 100": 31, "100 to 150": 27, "150 to 200": 10, "200 to 250": 9, "250 to 300": 3, "300 to 350": 1, "350 to 400": 2, "400 to 450": 3, "over 450": 4}, "percent_of_heat_by_branch": {"1": 17, "2": 30, "3": 27, "4": 5, "5": 5, "6": 3, "7 to 24": 13}, "modes_that_carry_the_most_heat": [{"branch": 3, "at": "q = (1/9, 0, 1/7)", "equivalent_wavevectors": 8, "frequency_cm-1": 84, "speed_km_per_s": 8.1, "lifetime_ps": 8.6, "percent_of_heat": 4.2}, {"branch": 3, "at": "q = (1/9, 0, 0)", "equivalent_wavevectors": 4, "frequency_cm-1": 65, "speed_km_per_s": 8.7, "lifetime_ps": 12, "percent_of_heat": 3.9}, {"branch": 2, "at": "q = (1/9, 0, 0)", "equivalent_wavevectors": 4, "frequency_cm-1": 34, "speed_km_per_s": 4.6, "lifetime_ps": 39, "percent_of_heat": 3.6}, {"branch": 2, "at": "q = (1/9, 1/9, 0)", "equivalent_wavevectors": 4, "frequency_cm-1": 57, "speed_km_per_s": 5.4, "lifetime_ps": 21, "percent_of_heat": 2.2}, {"branch": 3, "at": "q = (1/9, 1/9, 1/7)", "equivalent_wavevectors": 8, "frequency_cm-1": 106, "speed_km_per_s": 7.9, "lifetime_ps": 5.3, "percent_of_heat": 2.2}, {"branch": 2, "at": "q = (1/9, 1/9, 1/7)", "equivalent_wavevectors": 8, "frequency_cm-1": 66, "speed_km_per_s": 5.1, "lifetime_ps": 12, "percent_of_heat": 2.1}, {"branch": 2, "at": "q = (1/9, 0, 1/7)", "equivalent_wavevectors": 8, "frequency_cm-1": 52, "speed_km_per_s": 4.9, "lifetime_ps": 11, "percent_of_heat": 2.0}, {"branch": 3, "at": "q = (2/9, 1/9, 1/7)", "equivalent_wavevectors": 16, "frequency_cm-1": 147, "speed_km_per_s": 7.2, "lifetime_ps": 3.6, "percent_of_heat": 2.0}], "heat_capacity_weighted_anharmonic_linewidth_percent_of_frequency": 1.7, "cubic_forces_at_classical_thermal_displacements_percent_of_harmonic": 15, "four_phonon_percent_of_heat_carrying_phonons_scattering": 12, "tunnelling_percent_of_conductivity": 5}, "ground_state": {"method": "r²SCAN", "program": "dft", "energy_above_hull_meV_per_atom": 0, "magnetic_order": "none"}, "notes_on_the_results": {"notes": ["The conductivity would be 15% higher without four-phonon scattering, and 1% lower in the relaxation-time approximation.", "Our own correction for the longest sound waves, which phono3py's mesh samples poorly, gives 11% of the conductivity.", "The grains' walls are taken to scatter every phonon. The conductivity in grains includes 0.37 W/(m K) of tunnelling, which was calculated again with the walls' scattering added to the modes' widths. The values by axis within one grain include tunnelling.", "Tunnelling isn't calculated again for the mean values without four-phonon scattering and with one isotope of each element, but is held at 0.37 W/(m K).", "By the fitted force constants, the lowest optical mode at Γ is 193 cm⁻¹, moving the atoms mostly along c, with 69% of its kinetic energy on Ca and 26% on O; and the lowest mode of the waves that double the cell, at the zone-boundary point q = (0, 0, 1), is 110 cm⁻¹, with 56% of its kinetic energy on O and 37% on Ca. A mode can be low because its atoms are heavy, so these shares needn't show which atom is held most loosely.", "A separate calculation of its harmonic spectrum, by frozen waves, found no imaginary mode at its own wavevectors."]}, "run_times": {"this_property": ["Drawing of randomly displaced supercells: 1 s on 4 vCPUs (Intel Xeon).", "r²SCAN single point, 144 runs: from 3 s (24 atoms, 12 k-points) to 28 s (40 atoms, 16 k-points) on 4 vCPUs, summing to 21 min.", "r²SCAN DFPT permittivity and Born charges with their ground state (8 atoms, 5×5×5 k-mesh, further k-points of its own for the field's response): 11 s on 4 vCPUs (Intel Xeon Platinum 8259CL).", "phono3py and FourPhonon, phonon Boltzmann transport with three-phonon scattering and randomly sampled four-phonon processes, after a fit of force constants to given forces (8 atoms, 1,134 three-phonon q-points): 3.0 min on 16 vCPUs (AMD EPYC).", "Together these used 2.2 vCPU-hours."]}}